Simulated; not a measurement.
{"material": "amorphous Zr₇₂Ni₂₂Mo₆", "family": "amorphous metals", "design": {"base": "Zr", "second": "Ni", "second_percent": 22, "third": "Mo", "third_percent": 6, "fourth": null, "fourth_percent": 0}, "nominal_atomic_percent": {"Mo": 6.0, "Ni": 22.0, "Zr": 72.0}, "method": "The learned potential PET-MAD-S 1.6 cooled 6 melts of about 100 atoms (starting temperature 1800 to 2000 K) at 14 to 16 K/ps, with its pressure corrected to DFT's, to 45% of their starting temperature, and then to 300 K in a few ps. r²SCAN then relaxed each glass's atoms and volume at 0 K. So fast a quench leaves more disorder than a real glass has, and the composition may really crystallise or unmix. VASP then calculated the cells in r²SCAN at one k-point, without spin. A cell counts as relaxed if no force is over 0.15 eV/Å. For the moduli, our DFT code relaxed the atoms of each cell further, to a tolerance of 0.01 eV/Å, in r²SCAN at one k-point, at VASP's volume and with spin treated as in VASP. In the cells that gave moduli, atoms moved by up to 0.72 Å, so some of the moduli are of a slightly different structure from the other values'. Our DFT code then relaxed the atoms again under each of six strains, at ±1%. A cell gives no moduli if an atom then moves by over 0.15 Å. The cells that stay elastic may be stiffer than the others. A standard error from two or three cells can be far too small. One k-point is coarse for a metal, so a finer mesh could move the moduli either way. The moduli are Voigt's averages, an upper bound. Neighbours are counted within the mean of their solid-angle shells, and their means are over the atoms. The mean bond length averages each kind of bond's median. The formation energy is from the elements' crystals and molecules, whose runs had their own cutoff and k-meshes, with no correction.", "check_against_measurements": {"summary": "Against measurements on amorphous metals, this method's mean error, and its root-mean-square error in a change, were: density 3% high and 9% (31 cases); Young's modulus 9% low and 17% (58 cases, and 2 with no value). Over amorphous materials of all sorts, they were 1% high and 2% for 50 bond lengths, and 1% high and 13% for 53 coordination numbers. No formation energy or thermal conductivity was compared. Magnetisations were compared almost only for alloys rich in Fe, Co and Ni. The spins start parallel, so a dilute alloy can keep a moment here and really be no ferromagnet, as Co₄₅Y₅₅ did, with 0.12 T. Moduli for which DFT relaxed the atoms under strain, as here, weren't compared with measurements. In those that were, a learned potential proposed how the atoms shift, which relaxes them less fully, and so gives stiffer values. So this record's method is probably further below measured moduli, on average, than that comparison shows.", "properties": {"density": {"bar": "missed, with an error in a change of 9%, against a bar of 5.5% and 80% for predicting no change", "least_change_taken_as_resolved": "10%"}, "Young's modulus": {"bar": "unchecked", "least_change_taken_as_resolved": "22%"}}}, "density_g_per_cm3": {"mean": 7.056, "standard_error": 0.007, "cells": 6}, "youngs_modulus_gpa": {"mean": 58.733, "standard_error": 2.905, "cells": 3}, "mean_coordination": {"mean": 12.387, "standard_error": 0.033, "cells": 6}, "mean_bond_length_angstrom": {"mean": 3.053, "standard_error": 0.003, "cells": 6}, "formation_energy_ev_per_atom": {"mean": -0.079, "standard_error": 0.002, "cells": 6}, "reuss_lower_bound_on_youngs_modulus_gpa": 56.492, "neighbours": {"Mo": {"Mo": {"number": 0.333, "median_distance_angstrom": 3.2}, "Ni": {"number": 0.944, "median_distance_angstrom": 2.903}, "Zr": {"number": 9.694, "median_distance_angstrom": 2.937}}, "Ni": {"Mo": {"number": 0.258, "median_distance_angstrom": 2.903}, "Ni": {"number": 1.045, "median_distance_angstrom": 2.6}, "Zr": {"number": 8.667, "median_distance_angstrom": 2.769}}, "Zr": {"Mo": {"number": 0.808, "median_distance_angstrom": 2.937}, "Ni": {"number": 2.648, "median_distance_angstrom": 2.769}, "Zr": {"number": 9.787, "median_distance_angstrom": 3.244}}}, "notes_on_the_results": {"remarks": ["Cell 1 gave no elastic constants. An atom moved by over 0.15 Å under a strain of 1%, which doesn't count as elastic.", "Cell 4 gave no elastic constants. An atom moved by over 0.15 Å under a strain of 1%, which doesn't count as elastic.", "Cell 5 gave no elastic constants. An atom moved by over 0.15 Å under a strain of 1%, which doesn't count as elastic."]}, "run_times": ["tight r²SCAN relaxation in our DFT code, 6 runs (100 atoms): 62 to 144 s each on 16 vCPUs (AMD EPYC).", "r²SCAN relaxations in our DFT code at a strain of each sign, 28 runs (100 atoms): 96 to 355 s each on 16 vCPUs (AMD EPYC, Intel Xeon)."]}